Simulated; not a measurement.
{"molecule": "RuCl2(CO)4", "what": "How tetracarbonyldichlororuthenium ionises, takes up an electron and breaks into ions, in the gas", "formula": "C4Cl2O4Ru", "ligands": {"CO": "carbonyl"}, "about": "Each species is calculated as one molecule in vacuum, in its lowest form found. Molecules are chosen to fill series, and some have never been made.", "series": ["The ions of MCl2(CO)4, in the gas", "The ions of Ru(CO)4X2, in the gas", "The ions of RuClₙ(CO)4, in the gas", "The ions of RuCl2(CO)ₙ, in the gas", "Ions by the loss of Cl from MCl2(CO)4, in the gas", "Ions by the loss of X from Ru(CO)4X2, in the gas", "Ions by the loss of Cl from RuCl2(CO)ₙ, in the gas", "Ions by the loss of CO from MCl2(CO)4, in the gas", "Ions by the loss of CO from Ru(CO)4X2, in the gas", "Ions by the loss of CO from RuClₙ(CO)4, in the gas", "Ions by the loss of CO from RuCl2(CO)ₙ, in the gas"], "method": {"program": "PySCF 2.15.1, with density fitting. Our own code converges most of its orbitals, by direct minimisation, moves the atoms, and does some of its sums in a faster order.", "structures": "Relaxed in ωB97X-D3(BJ) and def2-TZVP (def2-SVP on C and H past 12 atoms), with core potentials beyond Kr, and with diffuse s and p functions for an anion. Differences of its forces gave the harmonic vibrations. Hirshfeld's charges and spins rest on spherical, spin-restricted Hartree–Fock atoms in their ground configurations, with fractional fillings.", "search": "A neutral's shapes, conformers and spins were searched with the learned potential OrbMol-v2, and then with DFT. Each ion was relaxed in its likely spins, first in def2-SVP, from the neutral's structure, from forms that the potential proposed and, with up to 8 atoms, from stretched and bent ones. It's the lowest form that any start reached, even if its bonds changed. Other isomers weren't searched for, and may lie lower. For RuCl2(CO)4⁻, a low form with other bonds that the search had passed over was then tried in ωB97M-V. Whatever its spin, such a further form is given only if, with the shared terms, it's over 0.05 eV below the first in ωB97M-V, and below it in another functional too.", "energies": "Differences of single points on those structures, with all electrons and scalar relativity (X2C), in x2c-TZVPPall with diffuse s, p and d functions (on H, x2c-TZVPall with a diffuse s). Each electronic state is the lowest found in ωB97X-D3(BJ), and the other methods start from it. Open shells are unrestricted, and so is a singlet where that was found to lower it. The main method is ωB97M-V, whose VV10 term is added after convergence, and B2GP-PLYP is a double hybrid. Each species has the spin that is lowest in ωB97M-V, unless all three other functionals put another lower. PBE0, and r²SCAN more so, tend to spread a hole or an extra electron too widely, which makes such ions too stable. An anion counts only if it holds its electron, in ωB97M-V and at its own structure, since the energy of one that doesn't depends on the basis.", "shared_terms": "Every method's value includes the same spin–orbit shift, from two-component X2C with Boettger's screening, in a split-valence basis, with 30% exact and 70% non-collinear Slater exchange, whose spin part is scaled where a transition metal's spin would otherwise change. In tests that scaling itself lowered a state by up to 0.14 eV (2% of an ionisation energy), and which states had it isn't recorded. The shift can also miss much of a degenerate level's lowering, which matters most in small radicals of heavy metals. Adiabatic values and thresholds are for 0 K, with the same unscaled zero-point energies. Vertical ones have none. An affinity is positive where the anion lies below the neutral.", "neutrals_whose_search_was_refined_in_PBE0-D3(BJ)_in_dft": ["CO"]}, "checks_against_measurements": ["On 24 measured vertical ionisation energies of transition metals' compounds (d⁰ and d¹⁰ halides and oxides, metallocenes and two carbonyls), ωB97M-V is off by a mean of 0.22 eV (2.3%), which passes the limit of 5% that was set beforehand, as do its trends. It had no case like this one, so this counts as unchecked.", "On 23 measured adiabatic ionisation energies of transition metals' compounds (small oxides, carbonyls, Cp compounds and three monofluorides), ωB97M-V is off by a mean of 0.22 eV (2.9%), which passes the limit of 5% that was set beforehand, as do its trends. It had no case like this one, so this counts as unchecked.", "On 36 measured adiabatic electron affinities of transition metals' compounds (mostly oxides and carbonyls, with only two halides), ωB97M-V is off by a mean of 0.20 eV (9.8%), which passes the limit of 12% that was set beforehand, as do its trends. It had no case like this one, so this counts as unchecked.", "On 14 measured vertical detachment energies (two thirds of them of metal halides' closed-shell anions), ωB97M-V is off by a mean of 0.13 eV (2.7%), but that is too few to judge. It gave no value for 1 more. Its mean signed error is -2.0%, and its largest is 0.22 eV. Its differences between related molecules are 17% off, and 5 of the 5 that are clearly not zero have the right sign. The other methods' mean errors are PBE0-D3(BJ) 11.1% on 14, r²SCAN-D4 15.0% on 14, B2GP-PLYP-D3(BJ) 5.4% on 14, CCSD(T) 1.2% on 14.", "On 16 measured thresholds of dissociative ionisation (of halomethanes, three hydrides and three carbonyls), ωB97M-V is off by a mean of 0.25 eV (2.1%), which passes the limit of 3% that was set beforehand, as do its trends. It had no case like this one, so this counts as unchecked.", "Vertical affinities and the other thresholds have no check of their own."], "check_of_the_search": "120 of these molecules, of up to 25 atoms, were drawn at random and calculated again from other starts, with twice the search. Of 63 main-group ones, 59 kept their ionisation energies and adiabatic affinity within 0.05 eV (about 0.5% of an ionisation energy), and in 1 a value changed by over 0.2 eV or only one search found the ion. Of 57 with a transition metal, 54 kept their ionisation energies and adiabatic affinity within 0.05 eV (about 0.5% of an ionisation energy), and in none a value changed by over 0.2 eV or only one search found the ion.", "check_in_a_second_code": "Psi4 1.11 repeated ωB97M-V's single points for 56 small molecules drawn at random, from its own first guess and with no search for the electronic state. Of 99 adiabatic ionisation energies and affinities, 88 agree within 0.02 eV (about 0.2% of an ionisation energy, or 1% of an affinity), and 9 differ by over 0.1 eV. In 8 of those Psi4's total energies are the higher, as they would be if it stopped in a higher state. The median difference is 0.3 meV. ", "doubts": ["Some of these results are doubtful; see the notes after them."], "ionisation": {"vertical_ionisation_energy": {"eV": {"ωB97M-V": 9.64, "PBE0-D3(BJ)": 9.43, "r²SCAN-D4": 9.3, "B2GP-PLYP-D3(BJ)": 9.48}, "agreement": "They agree on its sign, and span 0.34 eV (4% of ωB97M-V's).", "of_which_eV": {"spin–orbit": -0.02}}, "adiabatic_ionisation_energy": {"eV": {"ωB97M-V": 9.16, "PBE0-D3(BJ)": 9.09, "r²SCAN-D4": 9.12, "B2GP-PLYP-D3(BJ)": 9.25}, "agreement": "They agree on its sign, and span 0.16 eV (2% of ωB97M-V's).", "of_which_eV": {"zero-point": 0.01, "spin–orbit": 0.0}}, "the_ion's_relaxation_from_the_neutral's_structure_in_ωB97M-V_eV": -0.5, "the_orbital_that_is_emptied_in_ωB97M-V": {"percent_on": {"Cl 3p": 62, "Ru 4d": 33}, "rms_radius_Å": 2.0, "without_that_electron_it_is_a": "doublet"}}, "attachment": {"vertical_electron_affinity": {"eV": {"ωB97M-V": 0.64, "PBE0-D3(BJ)": 0.95, "r²SCAN-D4": 1.12, "B2GP-PLYP-D3(BJ)": 0.9}, "agreement": "They agree on its sign, and span 0.48 eV (75% of ωB97M-V's).", "of_which_eV": {"spin–orbit": 0.0}}, "adiabatic_electron_affinity": {"the_ion_is": "loosely held pieces", "eV": {"ωB97M-V": 1.68, "PBE0-D3(BJ)": 1.74, "r²SCAN-D4": 1.83, "B2GP-PLYP-D3(BJ)": 1.81}, "agreement": "They agree on its sign, and span 0.15 eV (9% of ωB97M-V's).", "of_which_eV": {"zero-point": 0.12, "spin–orbit": 0.0}}, "anion's_vertical_detachment_energy": {"the_ion_is": "loosely held pieces", "eV": {"ωB97M-V": 3.21, "PBE0-D3(BJ)": 3.26, "r²SCAN-D4": 3.23, "B2GP-PLYP-D3(BJ)": 3.36}, "agreement": "They agree on its sign, and span 0.15 eV (5% of ωB97M-V's).", "of_which_eV": {"spin–orbit": 0.0}}, "the_ion's_relaxation_from_the_neutral's_structure_in_ωB97M-V_eV": -0.92, "the_extra_electron's_orbital_in_the_relaxed_anion_in_ωB97M-V": {"percent_on": {"Ru 4d": 46, "C 2p": 16, "C 2s": 14, "Cl 3p": 10, "O 2p": 7, "beyond the free atoms' filled and partly filled shells": 6}, "rms_radius_Å": 1.8, "without_that_electron_it_is_a": "singlet"}, "notes": ["RuCl2(CO)4⁻ has 1 stretched or broken Ru–C bond (3.52 Å). Without the long bond, its pieces are C3Cl2O3Ru (Hirshfeld charge -0.93) and CO (Hirshfeld charge -0.07).", "A spectrum is unlikely to show the adiabatic value, since that form is so unlike the neutral, and a barrier may lie between them.", "In ωB97M-V a doublet form of RuCl2(CO)4⁻ with the neutral's bonds lies 0.11 eV higher at 0 K, and gives an affinity of 1.57 eV."]}, "breaking": {"a_threshold_is": "The least energy that an electron has to bring, for two parts at rest in their lowest forms. An ion can appear later than that, since no barrier or rate of breaking is calculated, and attachment happens only at the molecule's resonances, which aren't calculated either. A negative threshold means that the step gives out energy. To break a bond into neutrals or an ion pair, an electron usually has to excite the molecule first, which can take several eV more than the energy given. Only the breaks that are listed were calculated, and another, such as one within a ligand or the loss of H2 or HX, may need less.", "breaks": [{"parts": [{"species": "RuCl(CO)4", "name": "tetracarbonylchlororuthenium", "spins": {"RuCl(CO)4": "doublet", "RuCl(CO)4⁺": "singlet", "RuCl(CO)4⁻": "singlet"}, "in_ωB97M-V_eV": {"adiabatic ionisation energy": 7.52, "adiabatic electron affinity": 2.64}}, {"species": "Cl", "name": "chlorine atom", "spins": {"Cl": "doublet", "Cl⁺": "triplet", "Cl⁻": "singlet"}, "in_ωB97M-V_eV": {"adiabatic ionisation energy": 12.99, "adiabatic electron affinity": 3.59}}], "thresholds": [{"bond dissociation energy at 0 K": "RuCl2(CO)4 → RuCl(CO)4 + Cl", "eV": {"ωB97M-V": 3.2, "PBE0-D3(BJ)": 3.04, "r²SCAN-D4": 3.06, "B2GP-PLYP-D3(BJ)": 3.06}, "agreement": "They agree on its sign, and span 0.16 eV (5% of ωB97M-V's).", "of_which_eV": {"zero-point": -0.08, "spin–orbit": -0.04}}, {"dissociative ionisation": "e⁻ + RuCl2(CO)4 → RuCl(CO)4⁺ + Cl + 2 e⁻", "eV": {"ωB97M-V": 10.72, "PBE0-D3(BJ)": 10.69, "r²SCAN-D4": 10.81, "B2GP-PLYP-D3(BJ)": 10.73}, "agreement": "They agree on its sign, and span 0.12 eV (1% of ωB97M-V's).", "of_which_eV": {"zero-point": -0.04, "spin–orbit": -0.04}, "dissociation_energy_of_RuCl2(CO)4⁺_into_these_in_ωB97M-V_eV": 1.56}, {"dissociative ionisation": "e⁻ + RuCl2(CO)4 → RuCl(CO)4 + Cl⁺ + 2 e⁻", "eV": {"ωB97M-V": 16.18, "PBE0-D3(BJ)": 16.01, "r²SCAN-D4": 16.09, "B2GP-PLYP-D3(BJ)": 15.94}, "agreement": "They agree on its sign, and span 0.24 eV (1% of ωB97M-V's).", "of_which_eV": {"zero-point": -0.08, "spin–orbit": -0.01}, "dissociation_energy_of_RuCl2(CO)4⁺_into_these_in_ωB97M-V_eV": 7.02}, {"dissociative attachment": "e⁻ + RuCl2(CO)4 → RuCl(CO)4⁻ + Cl", "eV": {"ωB97M-V": 0.56, "PBE0-D3(BJ)": 0.27, "r²SCAN-D4": 0.18, "B2GP-PLYP-D3(BJ)": 0.01}, "agreement": "They leave its sign open, as one is within 0.05 eV of zero, and span 0.55 eV (98% of ωB97M-V's).", "of_which_eV": {"zero-point": -0.09, "spin–orbit": -0.04}, "dissociation_energy_of_RuCl2(CO)4⁻_into_these_in_ωB97M-V_eV": 2.25}, {"dissociative attachment": "e⁻ + RuCl2(CO)4 → RuCl(CO)4 + Cl⁻", "eV": {"ωB97M-V": -0.39, "PBE0-D3(BJ)": -0.48, "r²SCAN-D4": -0.51, "B2GP-PLYP-D3(BJ)": -0.45}, "agreement": "They agree on its sign, and span 0.12 eV (31% of ωB97M-V's).", "of_which_eV": {"zero-point": -0.08, "spin–orbit": 0.0}, "dissociation_energy_of_RuCl2(CO)4⁻_into_these_in_ωB97M-V_eV": 1.3}, {"ion pair": "e⁻ + RuCl2(CO)4 → RuCl(CO)4⁺ + Cl⁻ + e⁻", "eV": {"ωB97M-V": 7.13, "PBE0-D3(BJ)": 7.17, "r²SCAN-D4": 7.24, "B2GP-PLYP-D3(BJ)": 7.22}, "agreement": "They agree on its sign, and span 0.11 eV (2% of ωB97M-V's).", "of_which_eV": {"zero-point": -0.04, "spin–orbit": 0.0}}]}, {"parts": [{"species": "RuCl2(CO)3", "name": "tricarbonyldichlororuthenium", "spins": {"RuCl2(CO)3": "singlet", "RuCl2(CO)3⁺": "doublet", "RuCl2(CO)3⁻": "doublet"}, "in_ωB97M-V_eV": {"adiabatic ionisation energy": 9.28, "adiabatic electron affinity": 2.76}}, {"species": "CO", "name": "carbon monoxide", "spins": {"CO": "singlet", "CO⁺": "doublet"}, "in_ωB97M-V_eV": {"adiabatic ionisation energy": 14.21}, "notes": ["No form of CO⁻ was found that holds its electron and lies less than 1 eV above CO, in ωB97X-D3(BJ) and without zero-point energy."]}], "thresholds": [{"bond dissociation energy at 0 K": "RuCl2(CO)4 → RuCl2(CO)3 + CO", "eV": {"ωB97M-V": 1.2, "PBE0-D3(BJ)": 1.2, "r²SCAN-D4": 1.17, "B2GP-PLYP-D3(BJ)": 1.21}, "agreement": "They agree on its sign, and span 0.04 eV (3% of ωB97M-V's).", "of_which_eV": {"zero-point": -0.09, "spin–orbit": 0.0}}, {"dissociative ionisation": "e⁻ + RuCl2(CO)4 → RuCl2(CO)3⁺ + CO + 2 e⁻", "eV": {"ωB97M-V": 10.48, "PBE0-D3(BJ)": 10.51, "r²SCAN-D4": 10.51, "B2GP-PLYP-D3(BJ)": 10.66}, "agreement": "They agree on its sign, and span 0.18 eV (2% of ωB97M-V's).", "of_which_eV": {"zero-point": -0.11, "spin–orbit": -0.04}, "dissociation_energy_of_RuCl2(CO)4⁺_into_these_in_ωB97M-V_eV": 1.32}, {"dissociative ionisation": "e⁻ + RuCl2(CO)4 → RuCl2(CO)3 + CO⁺ + 2 e⁻", "eV": {"ωB97M-V": 15.42, "PBE0-D3(BJ)": 15.18, "r²SCAN-D4": 15.01, "B2GP-PLYP-D3(BJ)": 15.24}, "agreement": "They agree on its sign, and span 0.41 eV (3% of ωB97M-V's).", "of_which_eV": {"zero-point": -0.08, "spin–orbit": 0.0}, "dissociation_energy_of_RuCl2(CO)4⁺_into_these_in_ωB97M-V_eV": 6.26}, {"dissociative attachment": "e⁻ + RuCl2(CO)4 → RuCl2(CO)3⁻ + CO", "eV": {"ωB97M-V": -1.56, "PBE0-D3(BJ)": -1.61, "r²SCAN-D4": -1.71, "B2GP-PLYP-D3(BJ)": -1.69}, "agreement": "They agree on its sign, and span 0.15 eV (10% of ωB97M-V's).", "of_which_eV": {"zero-point": -0.15, "spin–orbit": 0.0}, "dissociation_energy_of_RuCl2(CO)4⁻_into_these_in_ωB97M-V_eV": 0.12}, {"ion pair": "e⁻ + RuCl2(CO)4 → RuCl2(CO)3⁻ + CO⁺ + e⁻", "eV": {"ωB97M-V": 12.65, "PBE0-D3(BJ)": 12.37, "r²SCAN-D4": 12.13, "B2GP-PLYP-D3(BJ)": 12.34}, "agreement": "They agree on its sign, and span 0.52 eV (4% of ωB97M-V's).", "of_which_eV": {"zero-point": -0.14, "spin–orbit": 0.0}}]}], "notes": ["In ωB97M-V the lowest dissociative ionisation here is e⁻ + RuCl2(CO)4 → RuCl2(CO)3⁺ + CO + 2 e⁻, at 10.48 eV. It's the lowest in the other methods too.", "In ωB97M-V the lowest dissociative attachment here is e⁻ + RuCl2(CO)4 → RuCl2(CO)3⁻ + CO, at -1.56 eV. It's the lowest in the other methods too."]}, "structures": [{"species": "RuCl2(CO)4", "spin": "singlet", "spins_relaxed": ["singlet", "triplet", "quintet"], "starts_relaxed": {"by the learned potential": 26, "by DFT": 4}, "in_ωB97X-D3(BJ)": {"parts": [{"part": "Ru", "count": 1, "Hirshfeld_charge_e": 0.32}, {"part": "Cl", "count": 2, "distances_Å": {"Ru–Cl": 2.38}, "Hirshfeld_charge_e": -0.3}, {"part": "CO", "count": 2, "distances_Å": {"Ru–C": 1.918}, "Hirshfeld_charge_e": 0.04}, {"part": "CO", "count": 2, "distances_Å": {"Ru–C": 1.98}, "Hirshfeld_charge_e": 0.1}], "angles_degrees": {"C–Ru–C": [94, 97, 167], "C–Ru–Cl": [85, 86, 177], "Cl–Ru–Cl": [91]}, "zero_point_energy_eV": 1.013, "atoms_Å": "Ru 0.000 0.000 0.000; Cl -1.957 1.002 -0.911; Cl -0.635 -2.135 -0.837; C 0.440 1.754 0.640; O 0.679 2.795 1.006; C 1.548 -0.888 0.702; O 2.451 -1.433 1.106; C 0.797 0.294 -1.789; O 1.186 0.432 -2.833; C -1.143 -0.444 1.556; O -1.845 -0.721 2.387"}}, {"species": "RuCl2(CO)4⁺", "spin": "doublet", "⟨S²⟩_in_ωB97M-V": 0.75, "starts_relaxed": {"by the learned potential": 23, "by DFT": 3}, "in_ωB97X-D3(BJ)": {"parts": [{"part": "Ru", "count": 1, "Hirshfeld_charge_e": 0.36, "Hirshfeld_spin": 0.01}, {"part": "Cl", "count": 2, "distances_Å": {"Ru–Cl": 2.387}, "Hirshfeld_charge_e": 0.01, "Hirshfeld_spin": 0.5}, {"part": "CO", "count": 2, "distances_Å": {"Ru–C": 1.931}, "Hirshfeld_charge_e": 0.14, "Hirshfeld_spin": 0.0}, {"part": "CO", "count": 2, "distances_Å": {"Ru–C": 2.007}, "Hirshfeld_charge_e": 0.17, "Hirshfeld_spin": 0.0}], "angles_degrees": {"C–Ru–C": [92, 175], "C–Ru–Cl": [88, 101, 166], "Cl–Ru–Cl": [65]}, "zero_point_energy_eV": 1.021, "atoms_Å": "Ru 0.000 0.000 0.000; Cl -2.042 0.723 -1.002; Cl -1.249 -1.712 -1.097; C 0.662 1.653 0.746; O 1.025 2.629 1.166; C 1.523 -0.997 0.644; O 2.397 -1.601 1.007; C 0.899 0.357 -1.758; O 1.368 0.544 -2.755; C -1.052 -0.406 1.661; O -1.667 -0.642 2.563"}}, {"species": "RuCl2(CO)4⁻", "spin": "doublet", "⟨S²⟩_in_ωB97M-V": 0.75, "starts_relaxed": {"by the learned potential": 18, "by DFT": 4}, "in_ωB97X-D3(BJ)": {"parts": [{"part": "Ru", "count": 1, "Hirshfeld_charge_e": 0.25, "Hirshfeld_spin": 0.62}, {"part": "Cl", "count": 2, "distances_Å": {"Ru–Cl": 2.42}, "Hirshfeld_charge_e": -0.41, "Hirshfeld_spin": 0.04}, {"part": "CO", "count": 2, "distances_Å": {"Ru–C": 1.867}, "Hirshfeld_charge_e": -0.13, "Hirshfeld_spin": 0.07}, {"part": "CO", "count": 1, "distances_Å": {"Ru–C": 3.516}, "Hirshfeld_charge_e": -0.07, "Hirshfeld_spin": 0.02}, {"part": "CO", "count": 1, "distances_Å": {"Ru–C": 1.935}, "Hirshfeld_charge_e": -0.1, "Hirshfeld_spin": 0.14}], "angles_degrees": {"C–Ru–C": [93, 96, 100, 158], "C–Ru–Cl": [66, 86, 99, 165], "Cl–Ru–Cl": [91]}, "zero_point_energy_eV": 0.889, "atoms_Å": "Ru 0.000 0.000 0.000; Cl -1.676 0.793 -1.556; Cl 0.304 -2.030 -1.281; C 0.045 1.749 0.652; O 0.051 2.818 1.066; C 1.589 -0.455 0.868; O 2.550 -0.751 1.419; C 1.238 0.543 -3.246; O 0.804 0.149 -4.210; C -1.171 -0.685 1.380; O -1.723 -0.978 2.337"}}], "notes_on_the_results": {"doubts": ["The methods disagree on the form of RuCl2(CO)4⁻: another is lower in r²SCAN-D4, by up to 0.19 eV."]}, "run_times": ["search over shapes, conformers and spins, with the learned potential OrbMol-v2, 3 runs (9 to 11 atoms): 30 to 40 s each on 4 vCPUs (AMD EPYC, Intel Xeon).", "ωB97X-D3(BJ) relaxations of a neutral species, with its vibrations, and its single points in four functionals and with spin–orbit coupling, and its ions at that structure, its Hartree–Fock orbitals and its dipole in small fields, in PySCF (11 atoms): 2,345 s on 16 vCPUs (AMD EPYC).", "search over the ions' shapes, conformers and spins, with the learned potential OrbMol-v2, 3 runs (9 to 11 atoms): 41 to 45 s each on 4 vCPUs (AMD EPYC).", "ωB97X-D3(BJ) relaxations of a cation, with its vibrations, and its single points in four functionals and with spin–orbit coupling, in PySCF (11 atoms): 3,097 s on 16 vCPUs (AMD EPYC).", "ωB97X-D3(BJ) relaxations of an anion, with its vibrations, and its single points in four functionals and with spin–orbit coupling, in PySCF (11 atoms): 2,931 s on 16 vCPUs (AMD EPYC).", "ωB97X-D3(BJ) relaxations of an anion, with its vibrations, and its single points in four functionals and with spin–orbit coupling, in PySCF, 3 runs (9 to 11 atoms): 1,660 to 2,675 s each on 8 vCPUs (AMD EPYC).", "ωB97X-D3(BJ) relaxations of a neutral species, with its vibrations, and its single points in four functionals and with spin–orbit coupling, and its ions at that structure, its Hartree–Fock orbitals and its dipole in small fields, in PySCF, 2 runs (9 to 10 atoms): 3,084 to 3,590 s each on 8 vCPUs (AMD EPYC).", "ωB97X-D3(BJ) relaxations of a cation, with its vibrations, and its single points in four functionals and with spin–orbit coupling, in PySCF, 2 runs (9 to 10 atoms): 1,421 to 1,583 s each on 8 vCPUs (Intel Xeon).", "ωB97X-D3(BJ) relaxations of a neutral species, with its vibrations, and its single points in four functionals and with spin–orbit coupling, and its ions at that structure, its Hartree–Fock orbitals and its dipole in small fields, in PySCF, 2 runs (1 to 2 atoms): 20 to 21 s each on 4 vCPUs (AMD EPYC).", "ωB97X-D3(BJ) relaxations of a cation, with its vibrations, and its single points in four functionals and with spin–orbit coupling, in PySCF, 2 runs (1 to 2 atoms): 14 to 26 s each on 4 vCPUs (AMD EPYC).", "ωB97X-D3(BJ) relaxations of an anion, with its vibrations, and its single points in four functionals and with spin–orbit coupling, in PySCF (1 atoms): 13 s on 4 vCPUs (AMD EPYC).", "ωB97X-D3(BJ) relaxations of an anion, in PySCF (2 atoms): 14 s on 4 vCPUs (AMD EPYC)."]}